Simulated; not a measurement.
{"formula": "CaScAl2", "space_group": "P4/mmm", "property": "orbital make-up of the electronic states", "method": {"name": "r²SCAN, with Löwdin's projections of the states", "program": "our DFT code", "known_error": "In our tests on 61 crystals, our DFT code and VASP agreed within 0.05 eV on a centre and 1 point on a share nine times in ten, but another choice of orbitals often changes a share by 10 to 60% of itself, and typically moves a centre by 0.1 eV, or by 0.3 for an early metal's d and 0.7 for a metal's p."}, "notes": ["Our DFT code projects the states on free atoms' orbitals, made orthogonal by Löwdin's method, and our own script averages over energy, so counts and shares are approximate.", "A shell's centre is the mean energy of the middle 80% of its filled states, over all its element's atoms, and its marks are the means around their 10% and 90% points. Its count includes its share of the bonds, so a formally empty shell has one too.", "Energies are from the Fermi level, and states are counted down to −17 eV. A shell may have gaps between its marks, so its centre is a mean and needn't be a level. Weight in a distant band can pull a mark far out, and the centre too.", "Densities of states are of both spins, and are converged to about 5%, except beside narrow peaks and in dips. Those at the Fermi level are averaged over about 0.1 eV, so beside a steep edge they take in its tail.", "The rest of the states lies in shells that aren't named, such as most elements' outer s, or in no orbital, as between the atoms. Most metals' empty p shells aren't projected on, so their neighbours' counts and shares take in part of that weight.", "The empty d shell of Ca is projected on for the shares, and not for the counts.", "The d shells of Ca and Sc are wide enough to take in part of the neighbours' states, so their weight in the filled states and at the Fermi level can be too high."], "values": {"filled_shells": {"Sc 3d": {"electrons_per_atom": 1.9, "centre_eV": -1.78, "lower_mark_eV": -4.8, "upper_mark_eV": -0.3}, "Al 3p": {"electrons_per_atom": 2.6, "centre_eV": -2.13, "lower_mark_eV": -5.1, "upper_mark_eV": -0.6}}, "states_at_the_fermi_level_per_eV_per_atom": 0.48, "mean_states_per_eV_per_atom_in_ranges_from_the_fermi_level": {"−1.5 to 0 eV": 0.51, "−0.3 to 0 eV": 0.5, "0 to 0.3 eV": 0.52, "0 to 1.5 eV": 0.77}, "shares_at_the_fermi_level_percent": {"Sc 3d": 39, "Al 3p": 32, "Ca 3d": 19, "the rest": 10}, "states_at_the_fermi_level_per_eV_per_atom_of_its_element": {"Ca 3d": 0.37, "Sc 3d": 0.75, "Al 3p": 0.31}}, "structure": {"cell": {"a": 3.507, "c": 7.178}, "sites": [["Ca", "1a", 0, 0, 0], ["Sc", "1b", 0, 0, 0.5], ["Al", "2h", 0.5, 0.5, 0.2832]], "relaxed_in": "r²SCAN", "starting_structure": "a calculated one from the Alexandria database"}, "ground_state": {"method": "r²SCAN", "program": "our DFT code", "energy_above_hull_meV_per_atom": 69, "magnetic_order": "none"}, "repeats": [{"of": "the analysis of the shells", "report": ["Our own script projected VASP's r²SCAN states of our DFT code's structure on free atoms' orbitals, made orthogonal by Löwdin's method, so counts and shares are approximate.", "Filled states per atom, of the shells that this analysis covers, with their centre, and in brackets their mean energies around the 10% and the 90% mark: Sc 3d, 1.9 electrons at −1.79 eV (−4.79 to −0.25); Al 3p, 2.6 electrons at −2.13 eV (−5.05 to −0.61).", "Energies are from the Fermi level, and states are counted down to −17 eV. A shell may have gaps between its marks, and a little weight in a distant band can pull either one far out. The d shell of Sc is wide enough to take in part of its neighbours' states, so its count can be too high."]}, {"of": "the analysis of the Fermi level", "report": ["Our own script projected VASP's r²SCAN states of our DFT code's structure on free atoms' orbitals, made orthogonal by Löwdin's method, so counts and shares are approximate.", "States at the Fermi level, per eV and per atom of each element: Ca 3d 0.363, Sc 3d 0.743 and Al 3p 0.304. So the states there are 19% Ca 3d, 39% Sc 3d, 32% Al 3p and 10% in other orbitals. The d shells of Ca and Sc are wide enough to take in part of their neighbours' states, so their shares can be too high.", "All the states, of both spins, per eV and atom: 0.474 at the Fermi level. Below it they average 0.497 over 0.3 eV and 0.509 over 1.5 eV, and above it 0.523 and 0.773.", "Within 1.5 eV of the Fermi level, and averaged over about 0.1 eV, that density is highest (1.18) at +1.40 eV. It is lowest (0.44) at −0.55 eV."]}], "notes_on_the_results": {"notes": ["Within 1.5 eV of the Fermi level the density of states, per eV and atom and averaged over about 0.1 eV, is highest (1.18) at +1.40 eV. Within 1.5 eV of the Fermi level it is lowest (0.44) at −0.55 eV."]}, "run_times": {"this_property": ["Our DFT code, r²SCAN single point with density of states, 2 runs (4 atoms, 500 k-points, 3,249-point k-mesh for the density of states): 12 s each on 4 vCPUs (AMD EPYC).", "Of these, the runs added for the analysis of the shells (methods run: r²SCAN) used 48 vCPU-seconds.", "Of these, the runs added for the analysis of the Fermi level (methods run: r²SCAN) used 48 vCPU-seconds.", "A calculation may also rest on runs that weren't added for it."]}}